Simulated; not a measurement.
{"formula": "Fe3CuAl4", "space_group": "P4/mmm", "property": "magnetocrystalline anisotropy and orbital moments", "method": {"name": "r²SCAN with spin–orbit coupling, in the projected form, by second variation, summed by tetrahedra", "program": "dft", "known_error": "On 20 ferromagnetic metals in our tests, given their measured structures and orders, it had the measured easy direction for 16 and the anisotropy constant within a factor of two for 10, but another order can reverse its sign. r²SCAN has no unique form for spins that can tilt. On 60 random magnets with small cells, in the DFT code but with smearing, older PAW data and coarser k-meshes, the spin–orbit part in its multicollinear form, which we trust less, differed from the projected form's by a median of 21%, and had the other sign for 6. In the projected form, second variation came within 10% of self-consistent runs for 56 of the 58 of those that had both."}, "notes": ["The anisotropy is for 0 K, and includes the dipolar energy. We haven't tested the orbital moments against measurements.", "The remaining notes are on the crystal's structure and ground state.", "r²SCAN puts the magnetic metals Cr, Fe and Co too low in energy beside many of their compounds, so one that has been made can seem unstable, most of all where that element is among its competing phases.", "r²SCAN can give a metal moments that are too large, or that the real one lacks, and can choose the wrong order."], "caution": "The crystal's structure or ground state is in some doubt; see the notes after the results.", "structure": {"cell": {"a": 2.983, "c": 11.169}, "sites": [["Fe", "1a", 0, 0, 0], ["Fe", "2g", 0, 0, 0.2447], ["Cu", "1b", 0, 0, 0.5], ["Al", "2h", 0.5, 0.5, 0.125], ["Al", "2h", 0.5, 0.5, 0.3672]], "relaxed_in": "r²SCAN", "starting_structure": "a calculated one from the Alexandria database"}, "values": {"anisotropy_constant_MJ_per_m3": 0.11, "anisotropy_energy_meV_per_magnetic_atom": 0.023, "easy_axis": "c", "direction_is_clear_of_the_k_point_error": true, "orbital_moments_μB": {"spins along c": {"Fe1": 0.052, "Fe2": 0.043, "Cu": 0.002}, "spins along a": {"Fe1": 0.069, "Fe2": 0.044, "Cu": 0.003}}}, "ground_state": {"method": "r²SCAN", "program": "dft", "energy_above_hull_meV_per_atom": 44, "magnetic_order": "antiferromagnetic"}, "notes_on_the_results": {"notes": ["In the calculated order, spins are parallel out to 2.73 Å, and opposed in all of the Fe1–Fe1 pairs at 2.98 Å and in all of the Fe2–Fe2 pairs at 2.98 Å. An element's sites are numbered as they come in the structure. The real crystal's pattern can be another.", "Spin–orbit coupling is added to the collinear state by second variation. In r²SCAN the spin moments within atomic spheres are Fe1 ±2.22, Fe2 ±1.79 μB.", "The easy axis is c. Spins at right angles to it, along a, cost 0.0228 meV per magnetic atom more, so K = 0.110 MJ/m³, to within about 0.014 from the k-points and how they are summed.", "In meV per magnetic atom, the energy along a less that along c is made of +0.0024 from spin–orbit coupling in second variation with smearing, −0.0058 from removing the smearing and +0.0262 from the dipolar fields between the atoms (without a sample's shape). Half the change in each element's spin–orbit energy is Fe −0.0040, Cu +0.0012, Al +0.0028. That splits what two elements cause together equally between them, and would add up to the first part if second order were exact. Here the shares add up to +0.0000, which is far from it, so they are at best a rough guide to which element causes the anisotropy.", "Orbital moments are means over a site's atoms, projected on orthogonalised (Löwdin) atomic orbitals, in second variation, and positive where parallel to the atom's spin.", "The dipolar part is summed over the spin density of the run without spin–orbit coupling. It leaves out each atom's field on itself, taking an atom to be all the points that lie nearest to it. With touching spheres as the atoms, it would be +0.0237 meV per magnetic atom, in place of +0.0262.", "In its projected form, r²SCAN sees the spin density only along the direction that is being tested, so a tilt of the spins away from that direction has no exchange field.", "By the DFT code's own check, second variation's spin–orbit part may be off even in sign, through terms of higher order in the coupling or too coarse a k-mesh.", "The finest k-mesh has 1,600 points. The directions' energies are summed on it by tetrahedra, which have no smearing but converge more slowly with the k-mesh. The density, the spin and orbital moments and the elements' shares have a Gaussian smearing of 0.1 eV. The PAW data and the cutoff, of 561 eV, are the defaults of the DFT code.", "The remaining notes are on the crystal's structure and ground state.", "Another structure of this formula, one from Alexandria in space group P4/mmm too, with much the same sites but 2% larger in volume, lies 16 meV per atom below the crystal."]}, "run_times": {"this_property": ["r²SCAN single point (16 atoms, 200 k-points, spin-polarised): 32 s on 4 vCPUs (Intel Xeon).", "NumPy and SciPy, dipolar sum over the spin density: 10 s on 4 vCPUs (Intel Xeon).", "r²SCAN single point with force-theorem magnetic anisotropy, continued from the converged state (16 atoms, 200 k-points, 1,600-point k-mesh for the non-self-consistent bands, spin-polarised): 3.6 min on 4 vCPUs (Intel Xeon).", "Together these used 17 vCPU-minutes."]}}